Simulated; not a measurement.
{"formula": "Mn2VGa", "space_group": "Fm-3m", "property": "phonon spectrum", "method": {"name": "harmonic phonons by finite displacements in r²SCAN", "program": "The DFT code for the forces and phonopy 4.13 for the interpolation, with our own scripts for the force constants and sums", "known_error": "In our tests on crystals that r²SCAN makes magnetic metals, the highest optical frequency at Γ, without any longitudinal shift, was typically 4% from the measured one and at worst 19% (12 crystals), but it gave a stable ferromagnet (hcp Co) a large imaginary mode in two programs."}, "notes": ["The force constants are from frozen waves at 6 distinct wavevectors, on a superlattice that is at least 12 Å across.", "The electrons are smeared by 0.15 eV, which weakens any anomaly that comes from the Fermi surface.", "The sums over the modes are given whether or not the crystal survives to each temperature, and leave out anharmonicity, thermal expansion, the electrons' part and the spins' part.", "The forces are those of its calculated ferrimagnetic order at 0 K.", "The k-points can move a metal's low modes far: in our tests a denser mesh raised one by half in one metal, and made a large imaginary one real in another.", "An instability that the Fermi surface causes between the calculated wavevectors could be missed, as could a weak one to a uniform strain.", "The Debye temperature is that of a Debye spectrum with the same mean frequency, and can lie far from the usual one, which rests on the sound waves.", "The dispersion's lines are in the reciprocal axes of the conventional cell, and run from Γ up to the wave that doubles the primitive cell. A point with * is interpolated, which is least sure for the lowest branches, and can make a real mode imaginary.", "The remaining notes are on the crystal's structure and ground state.", "r²SCAN can give a metal moments that are too large, or that the real one lacks, and can choose the wrong order.", "r²SCAN's large moments on Mn made several metals' volumes over 5% too large in our tests."], "structure": {"cell": {"a": 6.052}, "sites": [["Mn", "8c", 0.25, 0.25, 0.25], ["V", "4a", 0, 0, 0], ["Ga", "4b", 0.5, 0.5, 0.5]], "relaxed_in": "r²SCAN", "starting_structure": "a calculated one from the Materials Project"}, "values": {"has_imaginary_modes": false, "highest_frequency_cm-1": 261, "optical_frequencies_at_gamma_cm-1": [191, 191, 191, 199, 199, 199, 245, 245, 245], "frequencies_at_zone_boundary_cm-1": {"X": [100, 100, 180, 180, 181, 199, 205, 205, 220, 223, 261, 261], "L": [104, 104, 135, 135, 148, 200, 222, 226, 230, 230, 240, 240]}, "dispersion_cm-1": {"(ζ, 0, 0)": {"ζ = 0": [0, 0, 0, 191, 191, 191, 199, 199, 199, 245, 245, 245], "ζ = 1/4*": [53, 53, 58, 169, 169, 188, 200, 220, 220, 244, 244, 245], "ζ = 1/2": [99, 99, 114, 147, 147, 186, 202, 232, 232, 243, 245, 245], "ζ = 3/4*": [107, 107, 158, 158, 161, 193, 208, 220, 220, 236, 256, 256], "ζ = 1": [100, 100, 180, 180, 181, 199, 205, 205, 220, 223, 261, 261]}, "(ζ, ζ, 0)": {"ζ = 0": [0, 0, 0, 191, 191, 191, 199, 199, 199, 245, 245, 245], "ζ = 1/4*": [32, 74, 102, 160, 160, 187, 198, 226, 231, 237, 242, 247], "ζ = 1/2": [65, 121, 132, 158, 181, 192, 197, 205, 228, 240, 251, 252], "ζ = 3/4*": [91, 124, 143, 180, 183, 190, 202, 215, 226, 236, 250, 258], "ζ = 1": [100, 100, 180, 180, 181, 199, 205, 205, 220, 223, 261, 261]}, "(ζ, ζ, ζ)": {"ζ = 0": [0, 0, 0, 191, 191, 191, 199, 199, 199, 245, 245, 245], "ζ = 1/8*": [31, 31, 69, 170, 180, 180, 208, 208, 220, 242, 245, 245], "ζ = 1/4*": [62, 62, 126, 157, 164, 164, 218, 218, 231, 238, 244, 244], "ζ = 3/8*": [89, 89, 142, 147, 147, 188, 213, 226, 226, 241, 242, 242], "ζ = 1/2": [104, 104, 135, 135, 148, 200, 222, 226, 230, 230, 240, 240]}}, "density_of_states": {"bin_width_cm-1": 20, "percent_of_modes": [0, 0, 1, 2, 5, 8, 7, 8, 8, 12, 15, 15, 19, 0]}, "mean_frequency_cm-1": 186, "mean_frequency_by_element_cm-1": {"Mn": 186, "V": 205, "Ga": 168}, "debye_temperature_of_the_mean_frequency_K": 357, "widest_gap_cm-1": 0, "zero_point_energy_meV_per_atom": 34.6, "vibrational_free_energy_meV_per_atom": {"50 K": 34, "100 K": 32, "200 K": 16, "298 K": -10, "600 K": -133, "1000 K": -354}, "vibrational_entropy_J_per_K_mol_atoms": {"50 K": 1.9, "100 K": 8.3, "200 K": 21.0, "298 K": 29.9, "600 K": 46.7, "1000 K": 59.3}, "isochoric_heat_capacity_J_per_K_mol_atoms": {"50 K": 4.9, "100 K": 14.2, "200 K": 21.3, "298 K": 23.2, "600 K": 24.5, "1000 K": 24.8}, "isochoric_specific_heat_at_298_K_J_per_g_K": 0.403, "mean_on_site_force_constant_N_per_m": {"Mn": 121, "V": 131, "Ga": 131}, "rms_displacement_along_one_axis_at_298_K_Å": {"Mn": 0.081, "V": 0.073, "Ga": 0.082}, "rms_displacement_along_one_axis_at_0_K_Å": {"Mn": 0.043, "V": 0.042, "Ga": 0.041}}, "ground_state": {"method": "r²SCAN", "program": "dft", "energy_above_hull_meV_per_atom": 0, "magnetic_order": "ferrimagnetic"}, "notes_on_the_results": {"notes": ["The zone's boundary is listed only where a wave doubles the cell. The softest mode there has 54% of its kinetic energy on Ga and 42% on Mn, and moves the atoms mostly across the wavevector. Ga moves furthest.", "The spectrum has no gap wider than 6 cm⁻¹."]}, "run_times": {"this_property": ["r²SCAN single point (4 atoms, 3,456 k-points, spin-polarised): 17 s on 4 vCPUs (AMD EPYC).", "r²SCAN single point, 11 runs (spin-polarised): from 55 s (4 atoms, 3,456 k-points) to 4.2 min (16 atoms, 864 k-points) on 16 vCPUs (AMD EPYC), summing to 30 min.", "phonopy, phonon spectrum and thermal properties from given force constants (4 atoms): 2 s on 4 vCPUs (AMD EPYC).", "phonopy, phonon density of states from given force constants (4 atoms): 2 s on 4 vCPUs (AMD EPYC).", "phonopy, phonon dispersion from given force constants (4 atoms): 2 s on 4 vCPUs (AMD EPYC).", "Together these used 8.0 vCPU-hours."]}}